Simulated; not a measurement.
{"formula": "AgCuAl2Se4", "space_group": "I-42m", "property": "point defect", "of": {"defect": "interstitial Se"}, "method": {"name": "HSE06 supercell at one k-point, with the atoms held where r²SCAN left them after a search in PBEsol, and corrected for its size", "program": "VASP 6.6.1, with our DFT code for the band gap and the permittivities, and pydefect 0.10.1 for the correction", "known_error": "This sort of defect wasn't checked systematically, but donors' levels deeper than 0.1 eV were 0.3 eV from measured ones on average, and anion vacancies' 0.5 eV."}, "notes": ["Charges from +2 to −2 were calculated, in a supercell of 48 atoms whose images lie 10.6 Å apart. There, at one mean-value k-point, away from Γ, VASP relaxed 18 defect structures with PBEsol, and then, with r²SCAN, the best at each charge that the defect held. A relaxation stops, often at its first step in the second functional, once it is predicted to gain under 4 meV more in the first or 8 meV in the second, and that gain is counted. One that runs out of steps may have up to 50 meV left. The size correction (after Kumagai and Oba) uses a static permittivity of 8.3 to 8.9 by axis.", "Each charge's spin was chosen at a k-point that splits degenerate levels, and in PBEsol unless another came close there, so a higher one may be the true one. Only its likeliest places were calculated, so a lower one may have been missed. Only the nearest neighbours are listed, so longer bonds may be left out.", "The remaining notes are on the crystal's structure and ground state.", "r²SCAN puts Cu's and Ag's filled d levels too high, so such a compound's gap is typically 0.6 to 1.1 eV too narrow, and can close."], "caution": "Some of these results are doubtful; see the notes after them.", "values": {"host_band_gap_eV": 1.75, "stable_charges": [1, 0, -2], "transition_levels": [{"charges": "+1/0", "above_valence_band_eV": 0.26, "below_conduction_band_eV": 1.49}, {"charges": "0/-2", "above_valence_band_eV": 1.71, "below_conduction_band_eV": 0.03}]}, "structure": {"cell": {"a": 5.595, "c": 11.775}, "sites": [["Ag", "2a", 0, 0, 0], ["Cu", "2b", 0, 0, 0.5], ["Al", "4d", 0, 0.5, 0.25], ["Se", "8i", 0.2346, 0.2346, 0.368]], "relaxed_in": "r²SCAN", "starting_structure": "a calculated one from the Alexandria database"}, "ground_state": {"method": "r²SCAN", "program": "our DFT code", "energy_above_hull_meV_per_atom": 34, "magnetic_order": "none"}, "notes_on_the_results": {"notes": ["VASP then ran HSE06 on five of the defect's structures and on the perfect cell, with the atoms held. Those are the states that were stable in r²SCAN or might become so, and the hybrid hasn't tested any other charge. The valence-band top is the perfect cell's highest level, moved by r²SCAN's step from its k-point to the true top, and the gap of 1.7 eV is HSE06's by our DFT code.", "As the Fermi level rises through the gap, the defect's charge goes from +1 to 0, then −2. (+1/0) lies 0.26 eV above the valence-band top and 1.49 eV below the conduction-band bottom. (0/−2) lies 1.71 eV above the valence-band top and 0.03 eV below the conduction-band bottom. It takes more than one electron at once (negative U), and there the charge −1 lies 0.12 eV higher.", "Counting from the valence-band top, the study from r²SCAN's energies, in the same gap, has (+1/0) at 0.49 eV; (0/−1) at 1.61 eV; (−1/−2) at 1.73 eV.", "At a charge of −2, it has 1 Cu at 2.43 Å, 2 Al at 2.43 Å and 1 Ag at 2.72 Å, and one Ag atom has moved 0.9 Å away from it. At a charge of 0, it has 1 Al at 2.33 Å, 1 Se at 2.35 Å and 1 Cu at 2.46 Å, and one Se atom has moved 1.4 Å away from it. At a charge of +1, with one unpaired electron and 71% of the atoms' spin on one Cu and two Se, it has 1 Se at 2.33 Å, 1 Al at 2.37 Å and 1 Cu at 2.47 Å, and one Se atom has moved 1.3 Å away from it.", "That near the conduction-band bottom, and at so high a charge, (0/−2) may not lie in the gap at all, given the error of the correction for the cell's size."]}, "run_times": {"this_property": ["Our DFT code, r²SCAN single point (8 atoms, 75 k-points): 11 s on 4 vCPUs (Intel Xeon Platinum 8488C).", "Our DFT code, HSE06 single point (8 atoms, 75 k-points): 35 s on 16 vCPUs (Intel Xeon).", "Our DFT code, r²SCAN single point with band energies (8 atoms, 147 k-points, bands at 4 k-points): 12 s on 4 vCPUs (Intel Xeon).", "Our DFT code, r²SCAN DFPT Γ-point phonons, permittivity and Born charges with their ground state (8 atoms, 147 k-points, 8×8×8 k-mesh for the density and further k-points of its own for the field's response): 3.2 min on 4 vCPUs (Intel Xeon 6975P-C).", "pydefect, finite-size charge corrections, 26 runs: 2 to 4 s each on 4 vCPUs, summing to 64 s.", "Its runs, timed or not, include those on the perfect crystal, and the semilocal search for the defect's structures."]}}